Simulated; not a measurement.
{"formula": "V6Cr5Ir", "space_group": "Immm", "property": "electric field gradients and quadrupole couplings", "method": {"name": "r²SCAN", "program": "dft", "known_error": "These runs use the DFT code's usual PAW data, as the ground state did."}, "notes": ["The gradients are for atoms at rest. Vzz is the tensor's principal value of largest size. A coupling is the size of eQVzz/h, for the isotope's tabulated quadrupole moment Q (Stone, IAEA, INDC(NDS)-0833, 2021). A site's number counts its element's sites in the structure's order.", "Spin–orbit coupling is left out, which can move the gradients at and beside Ir. In our tests it moved some heavy elements' by next to nothing, and Bi's in Bi₂Se₃ by over half.", "The gradients are those of the magnetic state, whose order, uneven filling of the orbitals or slight distortion can give a site a gradient or an asymmetry that the structure's symmetry forbids. Where it makes a site's atoms differ, the largest is given. An NQR line leaves out the hyperfine field of that order, which would split it.", "The remaining notes are on the crystal's structure and ground state.", "r²SCAN puts the magnetic metals Cr, Fe and Co too low in energy beside many of their compounds, so one that has been made can seem unstable, most of all where that element is among its competing phases.", "r²SCAN can give a metal moments that are too large, or that the real one lacks, and can choose the wrong order."], "caution": "Some of these results are doubtful; see the notes after them.", "values": {"sites": {"V1": {"Vzz_1e21_V_per_m2": 0.2, "asymmetry": 0.46, "isotope": "51V", "quadrupole_coupling_size_MHz": 0.255, "highest_NQR_line_MHz": 0.053}, "V2": {"Vzz_1e21_V_per_m2": -0.36, "asymmetry": 0.31, "isotope": "51V", "quadrupole_coupling_size_MHz": 0.448, "highest_NQR_line_MHz": 0.095}, "Cr1": {"Vzz_1e21_V_per_m2": 3.1, "asymmetry": 0.06, "isotope": "53Cr", "quadrupole_coupling_size_MHz": 11.2, "highest_NQR_line_MHz": 5.62}, "Cr2": {"Vzz_1e21_V_per_m2": 0.26, "asymmetry": 0.9, "isotope": "53Cr", "quadrupole_coupling_size_MHz": 0.934, "highest_NQR_line_MHz": 0.526}, "Cr3": {"Vzz_1e21_V_per_m2": -1.5, "asymmetry": 0.1, "isotope": "53Cr", "quadrupole_coupling_size_MHz": 5.45, "highest_NQR_line_MHz": 2.73}, "Ir": {"Vzz_1e21_V_per_m2": 2.61, "asymmetry": 0.21, "Vzz_axis": "along b", "isotope": "191Ir", "quadrupole_coupling_size_MHz": 51.5, "highest_NQR_line_MHz": 25.9}}}, "structure": {"cell": {"a": 4.184, "b": 5.913, "c": 12.477}, "sites": [["V", "4g", 0, 0.2429, 0], ["V", "8l", 0, 0.2532, 0.3309], ["Cr", "2b", 0, 0.5, 0.5], ["Cr", "4i", 0, 0, 0.1667], ["Cr", "4j", 0.5, 0, 0.3339], ["Ir", "2c", 0.5, 0.5, 0]], "relaxed_in": "r²SCAN", "starting_structure": "a calculated one from the Alexandria database"}, "ground_state": {"method": "r²SCAN", "program": "dft", "energy_above_hull_meV_per_atom": 34, "magnetic_order": "ferrimagnetic"}, "notes_on_the_results": {"notes": ["At Ir, a coarser mesh of k-points changes the gradient by 11%.", "By Löwdin's projections in the DFT code, Ir's d orbitals hold 7.89 electrons, and dxy + dx²−y² − (dxz + dyz)/2 − dz² is +0.02, with z along the axis of Vzz. These counts move charge from anions to cations, so they compare only between sites with like neighbours, and to about 0.03 electron. A positive imbalance makes Vzz more positive, but uneven p orbitals, which aren't counted, often outweigh it.", "The gradient at Ir is less sure than the known error says.", "At V1, V2, Cr1, Cr2 and Cr3, a coarser mesh of k-points may change the gradient by up to a quarter, or by 0.04 × 10²¹ V/m² where it is small.", "Where the asymmetry is near 1, Vzz's sign and axis say little."]}, "run_times": {"this_property": ["r²SCAN single point with electric field gradients (12 atoms, 1,125 k-points, spin-polarised): 70 s on 16 vCPUs (Intel Xeon).", "r²SCAN single point with electric field gradients on a coarser k-mesh as a check (12 atoms, 560 k-points, spin-polarised): 75 s on 4 vCPUs (Intel Xeon).", "r²SCAN single point (12 atoms, 560 k-points, spin-polarised): 62 s on 16 vCPUs (AMD EPYC).", "Together these used 40 vCPU-minutes."]}}